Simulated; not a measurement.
{"formula": "Ce5GeBi2", "space_group": "Pnma", "property": "a calculation that gave no result", "of": {"calculation": "relaxation and ground state"}, "method": {"name": "r²SCAN+rVV10", "program": "dft"}, "structure": {"cell": {"a": 12.15, "b": 9.611, "c": 8.081}, "sites": [["Ce", "4c", 0.0039, 0.25, 0.0164], ["Ce", "4c", 0.2182, 0.25, 0.334], ["Ce", "4c", 0.2867, 0.25, 0.8484], ["Ce", "8d", 0.0544, 0.0539, 0.6873], ["Ge", "4c", 0.4681, 0.25, 0.1003], ["Bi", "8d", 0.1776, 0.5059, 0.0691]], "relaxed_in": null, "starting_structure": "a calculated one from the Materials Project"}, "notes_on_the_results": {"notes": ["It was stopped before it finished."]}, "run_times": {"relaxation_and_ground_state": ["The learned potential PET-MAD, first guess at the structure, which DFT may not use (32 atoms): 11 s on 4 vCPUs (AMD EPYC).", "r²SCAN+rVV10 single point, 2 runs (32 atoms, 12 k-points, spin-polarised): 21 to 22 min each on 16 vCPUs (AMD EPYC).", "r²SCAN+rVV10 single point, 18 runs (32 atoms, spin-polarised): from 28 min to 86 min (both of those: 54 k-points, light settings) on 32 vCPUs, summing to 14 h.", "r²SCAN+rVV10 relaxation, with its SCF unconverged, 3 runs (32 atoms, spin-polarised): from 8.6 min (24 k-points) to 21 min (96 k-points) on 16 vCPUs (AMD EPYC), summing to 48 min.", "r²SCAN+rVV10 relaxation, 2 runs (32 atoms, spin-polarised): 90 min (24 k-points, 8 steps) and 3.5 h (54 k-points, 16 steps) on 32 vCPUs (Intel Xeon).", "r²SCAN+rVV10 single point, with its SCF unconverged, 19 runs (spin-polarised): from 11 min (32 atoms, 54 k-points, light settings) to 2.4 h (64 atoms, 24 k-points, light settings) on 16 vCPUs, summing to 8.0 h.", "r²SCAN+rVV10 single point (32 atoms, 54 k-points, light settings): 23 s on 16 vCPUs (AMD EPYC).", "Together these used 753 vCPU-hours."]}}